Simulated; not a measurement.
{"formula": "Ba2Cu(BO3)2", "space_group": "C2/m", "property": "Bader charges", "method": {"name": "r²SCAN+U (U = 3 eV on Cu), with Bader's analysis of the density", "program": "our DFT code", "known_error": "In our tests on over 100 crystals, our DFT code's and VASP's mean charges of an element differed by 0.01 e in the median, and by about 0.3 e at most, in perchlorates, where our DFT code's match a calculation with all the electrons."}, "notes": ["Sites are numbered by element in the order of the structure's list, and are given only where an element's atoms differ by 0.05 e or more.", "A Bader charge is not an oxidation state: in a salt it's usually smaller, and in an alloy it also counts how the atoms share the space.", "Our own script averages the atoms' charges, and gives any maximum of the density on a bond between two like atoms of a non-metal or metalloid to those atoms.", "The remaining notes are on the crystal's structure and ground state.", "In our tests on ten oxides and oxychlorides of divalent Cu, the gap in r²SCAN with a U missed measured ones by 0.4 eV on average, and was from 1.0 too narrow to 0.4 too wide.", "r²SCAN+U can choose the wrong magnetic order, or give one to a crystal that really has none."], "caution": "The crystal's structure or ground state is in some doubt; see the notes after the results.", "values": {"mean_charges_e": {"Ba": 1.62, "Cu": 1.17, "B": 2.4, "O": -1.53}, "charges_of_unlike_sites_e": {"O1": -1.59, "O2": -1.51}, "mean_basin_volumes_Å3": {"Ba": 23.3, "Cu": 11.5, "B": 1.6, "O": 14.8}}, "structure": {"cell": {"a": 10.635, "b": 5.054, "c": 6.175, "beta": 115.51}, "sites": [["Ba", "4i", 0.1949, 0, 0.6949], ["Cu", "2a", 0, 0, 0], ["B", "4i", 0.4796, 0, 0.2232], ["O", "4i", 0.3419, 0, 0.1706], ["O", "8j", 0.0543, 0.2646, 0.2551]], "relaxed_in": "r²SCAN+U (U = 3 eV on Cu)", "starting_structure": "a calculated one from the Alexandria database"}, "ground_state": {"method": "r²SCAN+U", "program": "our DFT code", "energy_above_hull_meV_per_atom": 7, "magnetic_order": "antiferromagnetic"}, "notes_on_the_results": {"notes": ["The remaining notes are on the crystal's structure and ground state.", "The crystal lies 7 meV per atom above another structure of this formula, one from the Materials Project in space group Pnma."]}, "run_times": {"this_property": ["Our DFT code, r²SCAN+U single point with Bader charges (22 atoms, 140 k-points, spin-polarised): 48 s on 16 vCPUs (AMD EPYC)."]}}